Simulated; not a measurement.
{"subject": "Segregation of Si to the coincidence interface of Mo(110) with Ti(0001)", "series": ["Guests at the coincidence interface of Mo(110) with Ti(0001), in which the guest changes", "Si at the interfaces of Mo (bcc), in which the other material or the faces that meet changes"], "method": "Plane-wave PAW r²SCAN, at a cutoff of 450 eV, with no spin–orbit coupling, zero-point energy or entropy. The periodic cell has 146 sites and one guest for every 1.05 nm² of the interface, 7.7 Å from its images. Its size is fixed, and its second interface, whose atoms are held, is 13.4 Å away across the Mo. The learned potential PET-MAD proposed forms at the interface from 108 starts. r²SCAN relaxed 8 of those forms, mostly the likeliest to be lowest. The perfect crystal, in a cell of 128 sites, was searched likewise. The starts had the guest both on sites and in holes, and an atom that it replaces goes to the perfect crystal. A guest beside a vacancy wasn't tried, and a large one may lie lower there. Nor was it tried on the sites of the Ti or inside that, where it may lie lower. Relaxations ran to 0.015 eV/Å, looser than the program's default, on 3 k-points with a Gaussian smearing of 0.25 eV. Each energy is a single point on 24 k-points, at a smearing of 0.15 eV, with a search for lower electronic states, extrapolated to no smearing. In those the program solves a few k-points and interpolates to the rest, which isn't its default, and the search's trials take a coarser mesh. The other cells' meshes are about as dense. The other methods are such single points on r²SCAN's lowest structures, scaled to their own volume of Mo: PBEsol (330 eV, lengths × 0.9932) and RPBE (330 eV, lengths × 1.008). Neighbours are an element's atoms up to 1.25 times as far as its nearest. A Bader charge is left out where the program warned that the basins are ill-defined. A segregation energy is a form's energy less that of the guest's lowest form in the perfect crystal, so a negative one means that the interface binds it. Whether the guest would dissolve or precipitate isn't tested.", "known_errors": "In our tests on 6 cases at interfaces, twice the area moved the lowest segregation energy by 0.04 eV on average (8% of the mean size, and at most 0.11 eV), and the change in the work of separation by 0.07 eV on average (8% of the mean size, and at most 0.18 eV). Harder searches on other potentials found a form over 0.05 eV lower, in the bulk or at the interface, in none of 20 random cases, and on the faces in 4 of 20. None of those tests had a compound wire or SiO2. ", "lab_check": "Too few measurements could be compared to pass or fail our segregation energies at interfaces. Against the only one, a loosely measured enthalpy at Al's interface with Al₂O₃, r²SCAN bound the guest too weakly, by 57% of the measured size.", "clean_interface": {"method": "r²SCAN", "surface_cells_of_wire_and_partner": [15, 14], "angle_between_their_shortest_lattice_vectors_deg": 0.4, "wire_strain_percent": 0, "partner_principal_strains_percent": [1.4, -0.6], "wire_thickness_A": 13.4, "partner_thickness_A": 9.2, "wire_atoms_in_a_full_layer": 15, "wire_atoms_added_at_the_interface": 0, "wires_outer_layers": [{"atoms": 15, "spacing_from_the_partners_first_layer_A": 2.27}], "pairs_across_the_interface": {"Mo-Ti": {"shortest_A": 2.65, "within_3.77_A": {"pairs_per_nm2": 53.2, "mean_A": 3.0}}}, "work_of_separation_J_m2": 4.78, "work_of_parting_one_layer_within_the_wire_J_m2": 5.77, "partner": "Every layer of it has distorted, by 0.18 to 0.34 Å.", "found_by": "learned potentials' searches over translations and the number of the wire's atoms, with the lowest forms relaxed in r²SCAN. The orientation and termination were chosen, and the interface was kept sharp."}, "doubts": ["Some of these results are doubtful; see the notes after them."], "in_the_perfect_crystal": [{"form": "in place of Mo", "r²SCAN": {"site_without_the_guest": {"neighbours": "14 Mo at a mean 2.91 Å", "Voronoi_volume_A3": 15.6}, "guest_to_neighbours_A": {"Mo": [2.74, 2.74, 2.74, 2.74, 2.74, 2.74, 2.74, 2.74, 3.11, 3.11, 3.11, 3.11, 3.11, 3.11]}, "guest_Voronoi_volume_A3": 15.6, "largest_move_of_the_host_A": 0.04, "guest_Bader_charge_e": -0.56}}], "at_the_interface": [{"form": "interstitial, 0.8 Å from the plane, towards the Ti", "such_places_per_nm2": 0.95, "r²SCAN": {"nearest_site_of_the_clean_cell_A": 1.61, "guest_to_neighbours_A": {"Ti": [2.54, 2.57, 2.61, 2.63, 2.69], "Mo": [2.59, 2.62, 2.88, 2.93]}, "guest_Voronoi_volume_A3": 14.9, "largest_move_of_the_host_A": 1.01, "segregation_energy_eV": -1.37}}, {"form": "in place of Mo, 1.2 Å from the plane", "such_places_per_nm2": 0.95, "r²SCAN": {"site_without_the_guest": {"neighbours": "10 Mo at a mean 2.89 Å and 3 Ti at a mean 2.87 Å", "Voronoi_volume_A3": 15.7}, "guest_to_neighbours_A": {"Mo": [2.63, 2.66, 2.7, 2.7, 2.74, 2.8, 3.01, 3.05, 3.08, 3.25], "Ti": [2.67, 2.88, 2.95]}, "guest_Voronoi_volume_A3": 15.4, "largest_move_of_the_host_A": 0.17, "segregation_energy_eV": -0.48}}, {"form": "in place of Mo, 1.2 Å from the plane", "such_places_per_nm2": 0.95, "r²SCAN": {"site_without_the_guest": {"neighbours": "10 Mo at a mean 2.89 Å and 3 Ti at a mean 2.89 Å", "Voronoi_volume_A3": 15.9}, "guest_to_neighbours_A": {"Mo": [2.63, 2.67, 2.69, 2.71, 2.75, 2.78, 3.04, 3.05, 3.05, 3.26], "Ti": [2.66, 2.88, 2.92]}, "guest_Voronoi_volume_A3": 15.3, "largest_move_of_the_host_A": 0.24, "segregation_energy_eV": -0.47}}, {"form": "in place of Mo, 1.2 Å from the plane", "such_places_per_nm2": 0.95, "r²SCAN": {"site_without_the_guest": {"neighbours": "10 Mo at a mean 2.89 Å and 3 Ti at a mean 2.89 Å", "Voronoi_volume_A3": 15.9}, "guest_to_neighbours_A": {"Mo": [2.63, 2.67, 2.69, 2.7, 2.75, 2.79, 3.03, 3.06, 3.07, 3.26], "Ti": [2.67, 2.91, 2.92]}, "guest_Voronoi_volume_A3": 15.4, "largest_move_of_the_host_A": 0.19, "segregation_energy_eV": -0.47}}, {"form": "in place of Mo, 1.2 Å from the plane", "such_places_per_nm2": 0.95, "r²SCAN": {"site_without_the_guest": {"neighbours": "10 Mo at a mean 2.88 Å and 3 Ti at a mean 2.87 Å", "Voronoi_volume_A3": 15.6}, "guest_to_neighbours_A": {"Mo": [2.63, 2.67, 2.7, 2.7, 2.73, 2.78, 3.02, 3.05, 3.06, 3.24], "Ti": [2.67, 2.86, 2.95]}, "guest_Voronoi_volume_A3": 15.3, "largest_move_of_the_host_A": 0.14, "segregation_energy_eV": -0.46}}, {"form": "in place of Mo, 1.1 Å from the plane", "such_places_per_nm2": 0.95, "r²SCAN": {"site_without_the_guest": {"neighbours": "10 Mo at a mean 2.90 Å and 3 Ti at a mean 2.92 Å", "Voronoi_volume_A3": 16.2}, "guest_to_neighbours_A": {"Mo": [2.63, 2.67, 2.68, 2.7, 2.76, 2.78, 3.05, 3.06, 3.06, 3.27], "Ti": [2.68, 2.9, 2.94]}, "guest_Voronoi_volume_A3": 15.5, "largest_move_of_the_host_A": 0.38, "segregation_energy_eV": -0.39}}, {"form": "in place of Mo, 1.1 Å from the plane (the roomiest site)", "such_places_per_nm2": 0.95, "r²SCAN": {"site_without_the_guest": {"neighbours": "10 Mo at a mean 2.91 Å and 4 Ti at a mean 3.09 Å", "Voronoi_volume_A3": 16.4}, "guest_to_neighbours_A": {"Mo": [2.66, 2.67, 2.69, 2.71, 2.74, 2.76, 3.05, 3.07, 3.12, 3.24], "Ti": [2.74, 2.83, 3.2]}, "guest_Voronoi_volume_A3": 15.9, "largest_move_of_the_host_A": 0.29, "segregation_energy_eV": -0.26}}, {"form": "in place of Mo, 3.4 Å from the plane (the tightest site)", "such_places_per_nm2": 0.95, "r²SCAN": {"site_without_the_guest": {"neighbours": "14 Mo at a mean 2.90 Å", "Voronoi_volume_A3": 15.5}, "guest_to_neighbours_A": {"Mo": [2.66, 2.71, 2.73, 2.74, 2.74, 2.74, 2.75, 2.75, 3.06, 3.09, 3.1, 3.1, 3.11, 3.15]}, "guest_Voronoi_volume_A3": 15.4, "largest_move_of_the_host_A": 0.09, "segregation_energy_eV": 0.16}}], "lowest_form": {"segregation_energy_eV": {"r²SCAN": -1.37, "PBEsol": -1.46, "RPBE": -1.13}, "agreement": "The methods agree on the sign. In r²SCAN, PBEsol and RPBE the interface binds the guest. They span 0.33 eV, or 23% of the largest."}, "cohesion": {"method": "The cell is parted between its two materials by 13 Å of vacuum, with a dipole correction, and relaxed. The change in the work of separation is the guest's energy on the faces less that in its lowest form at the interface (Rice and Wang's measure), so a positive one strengthens it and a negative one embrittles it. This is ideal brittle parting, with no plasticity, and it matters only as far as the guest gathers there. r²SCAN relaxed 8 of the potential's forms on the faces. The two materials stay joined at the cell's second interface.", "lab_check": "This sort missed its lab check, of the sign of a guest's effect on adhesion. With the guest in the lowest form that counted on either face, r²SCAN (in some cases r²SCAN+rVV10) had the right sign in 12 of 13 cases where it lowers a measured adhesion, and in 6 of 11 where it raises one (3 of 11 before we found values on oxides' faces unsound, and stopped counting them). With the guest kept on the wire's face those were 9 of 13 and 9 of 11. Most of the measurements are loose, and a bare face can be far more reactive than a real one.", "doubts": ["Some of these results are doubtful; see the notes after them."], "with_the_guest_on_the_face_of_the_wire": {"form": "in place of Mo, in the outermost plane of the face of Mo", "r²SCAN": {"site_without_the_guest": {"neighbours": "10 Mo at a mean 2.87 Å"}, "guest_to_neighbours_A": {"Mo": [2.7, 2.7, 2.71, 2.71, 2.72, 2.72, 3.06, 3.06, 3.09, 3.09]}, "largest_move_of_the_host_A": 0.07, "guest_Bader_charge_e": -0.61, "change_in_work_function_eV": -0.03, "segregation_energy_eV": -1.15}, "change_in_work_of_separation_eV_per_guest": {"r²SCAN": 0.22, "PBEsol": 0.41, "RPBE": 0.06}, "at_this_coverage": {"r²SCAN": {"J_m2": 0.03, "percent_of_the_clean_work": 0.7}}, "agreement": "The methods agree on the sign. In r²SCAN, PBEsol and RPBE it raises the work of separation of the interface. They span 0.35 eV, or 85% of the largest."}, "with_the_guest_on_the_face_of_the_other_material": {"form": "added, 1.5 Å beyond the outermost plane of the face of Ti", "r²SCAN": {"guest_to_neighbours_A": {"Ti": [2.39, 2.63, 2.64]}, "largest_move_of_the_host_A": 0.57, "change_in_work_function_eV": 0.25, "segregation_energy_eV": 0.14}, "change_in_work_of_separation_eV_per_guest": {"r²SCAN": 1.51, "PBEsol": 1.62, "RPBE": 1.21}, "at_this_coverage": {"r²SCAN": {"J_m2": 0.23, "percent_of_the_clean_work": 4.8}}, "agreement": "The methods agree on the sign. In r²SCAN, PBEsol and RPBE it raises the work of this parting, which isn't the easiest. They span 0.41 eV, or 25% of the largest."}, "notes_on_the_results": {"doubts": ["In r²SCAN and RPBE, on the faces, the cell without the guest is magnetic, which may be an artefact."]}}, "structure": {"about": "The lowest form at the interface, relaxed in r²SCAN, in Å, from the guest outwards. The interface is normal to z.", "cell": [[0.0, 7.718, 0.0], [-13.643, 0.0, 0.0], [-0.46, 0.285, 22.588]], "atoms": "Si 0.00 0.00 0.00; Ti 0.82 -2.38 0.34; Ti -0.81 2.42 0.28; Mo -0.87 -1.33 -2.04; Ti -2.59 -0.18 0.29; Mo 0.97 1.34 -2.03; Ti 2.60 0.21 0.29; Ti 0.82 0.54 2.50; Mo -1.73 1.22 -1.95; Mo 1.82 -1.21 -1.95; Ti -1.03 -1.65 2.59; Ti -1.82 -2.80 0.14; Ti 1.85 2.86 0.26; Ti -2.00 1.17 2.63; Mo 0.05 0.01 -4.21; Ti 2.11 -2.50 2.79; Mo -3.60 -1.31 -1.97; Ti -3.55 2.44 0.27; Ti 3.61 -2.38 0.32; Mo 0.05 -3.86 -1.99; Ti 0.04 3.42 2.70; Mo 3.67 1.35 -1.96; Ti 2.99 2.34 2.67; Ti 3.97 -0.43 2.63; Ti -3.86 -1.18 2.61; Mo -2.68 0.00 -4.19; Mo -0.86 2.58 -4.20; Mo 0.97 -2.56 -4.19; Mo 2.79 0.03 -4.18; Mo -2.68 3.81 -1.98; Mo -4.50 1.26 -1.95; Mo 2.76 -3.78 -1.95; Mo 4.58 -1.22 -1.94; Ti 0.54 -1.38 4.90; Ti -0.43 1.49 4.92; Ti -4.48 -2.65 0.28; Mo -1.78 -2.58 -4.21; Mo 1.88 2.60 -4.20; Ti 4.56 2.70 0.28; Ti -5.38 -0.03 0.31; Ti -2.90 3.82 2.60; Ti 5.45 0.09 0.30; Ti -2.36 -0.62 4.95; Ti 2.61 0.63 4.91; Ti -4.85 1.51 2.63; Mo -3.58 2.56 -4.16; Mo 3.68 -2.53 -4.15; Ti -1.42 -3.38 4.95; Ti 1.65 3.42 4.97; Ti -3.35 2.13 4.96; Ti 4.97 -3.16 2.64; Ti 3.67 -2.05 4.98; Mo -0.86 -1.28 -6.40; Mo 0.97 1.30 -6.40; Mo -4.50 -2.57 -4.17; Mo 4.60 2.60 -4.16; Ti 5.92 1.83 2.64; Mo -6.33 -1.27 -1.95; Mo -1.77 1.30 -6.41; Mo 1.88 -1.27 -6.40; Mo 6.40 1.31 -1.95; Mo -5.41 0.01 -4.16; Ti -6.32 2.58 0.29; Ti 6.40 -2.51 0.29; Mo 5.51 0.02 -4.16; Mo -5.42 -3.87 -1.96; Mo 5.49 -3.81 -1.95; Ti -4.31 -2.86 4.93; Ti -5.27 -0.15 4.93; Ti 0.93 0.45 7.17; Ti -5.81 -3.54 2.62; Ti 4.53 2.93 4.93; Ti -6.78 -0.87 2.64; Ti 5.48 0.24 4.94; Mo -3.59 -1.27 -6.40; Mo 0.06 -3.85 -6.41; Mo 3.70 1.30 -6.39; Ti -1.06 -1.50 7.28; Ti -2.04 1.23 7.29; Ti 1.97 -2.48 7.17; Mo -4.50 1.30 -6.40; Mo -2.68 -3.85 -6.41; Mo 2.80 -3.84 -6.40; Mo 4.61 -1.27 -6.39; Mo -6.32 2.58 -4.16; Ti -0.09 3.38 7.25; Mo 6.41 -2.55 -4.16; Ti 3.00 2.31 7.24; Ti 3.98 -0.50 7.27; Ti -3.94 -1.13 7.26; Ti -6.25 2.55 4.94; Ti 6.45 -2.49 4.95; Mo 0.06 0.02 -8.62; Ti -2.99 3.92 7.27; Ti -4.89 1.53 7.26; Mo -2.67 0.01 -8.64; Mo 0.97 -2.55 -8.62; Mo -0.85 2.58 -8.63; Mo 2.81 0.01 -8.62; Mo -6.31 -1.27 -6.39; Mo 6.43 1.30 -6.39; Mo -1.76 -2.56 -8.64; Mo 1.89 2.59 -8.62; Mo -5.40 -3.85 -6.39; Mo 5.52 -3.84 -6.39; Ti 4.93 -3.23 7.27; Ti 5.89 1.80 7.26; Mo -0.38 0.25 9.56; Mo -3.58 2.58 -8.64; Mo 3.72 -2.56 -8.62; Mo 2.34 0.33 9.52; Mo 0.53 -2.29 9.53; Ti -5.84 -3.54 7.26; Ti -6.79 -0.88 7.26; Mo -3.09 0.22 9.52; Mo 1.43 2.87 9.52; Mo -1.30 2.80 9.57; Mo -2.19 -2.36 9.54; Mo -4.49 -2.56 -8.64; Mo 4.63 2.59 -8.63; Mo -5.40 0.02 -8.64; Mo 5.53 0.02 -8.63; Mo 3.26 -2.21 9.55; Mo -4.01 2.82 9.51; Mo 5.07 0.39 9.52; Mo 4.17 2.96 9.55; Mo 0.99 1.29 -10.81; Mo -4.92 -2.30 9.50; Mo -0.83 -1.30 -10.84; Mo -6.30 2.59 -8.64; Mo 1.89 -1.27 -10.81; Mo -1.75 1.28 -10.85; Mo 6.44 -2.55 -8.64; Mo -5.83 0.31 9.49; Mo 5.98 -2.20 9.50; Mo 0.09 -3.87 -10.83; Mo -3.57 -1.28 -10.88; Mo 3.70 1.33 -10.84; Mo 2.80 -3.83 -10.82; Mo -2.66 -3.86 -10.86; Mo -4.48 1.30 -10.88; Mo 4.62 -1.24 -10.85; Mo -6.75 2.92 9.50; Mo -6.30 -1.26 -10.88; Mo 6.44 1.32 -10.87; Mo -5.39 -3.84 -10.88; Mo 5.53 -3.82 -10.86"}, "notes_on_the_results": {"doubts": ["A form that counts at the interface moves three or more of the host's atoms by over 0.6 Å in this narrow cell, so its energy may depend on the coverage. "]}, "run_times": ["relaxations with the learned potential PET-MAD, which propose the guest's sites, 3 runs (128 to 146 atoms): 60 to 437 s each on 16 vCPUs (AMD EPYC, Intel Xeon).", "r²SCAN relaxation, 14 runs (128 to 147 atoms): 150 to 826 s each on 8 vCPUs (AMD EPYC, Intel Xeon).", "r²SCAN single point, with a search for lower electronic states, in the DFT code, 10 runs (128 to 147 atoms): 340 to 5,911 s each on 16 vCPUs (AMD EPYC, Intel Xeon).", "r²SCAN single point, with a search for lower electronic states, in the DFT code, 2 runs (128 to 146 atoms): 38 to 49 s each on one H200.", "PBEsol stresses of the perfect crystal, for its lattice, in the DFT code (1 atoms): 5 s on 16 vCPUs (AMD EPYC).", "PBEsol single point, with a search for lower electronic states, in the DFT code, 2 runs (128 to 147 atoms): 187 to 535 s each on 16 vCPUs (AMD EPYC).", "PBEsol single point, with a search for lower electronic states, in the DFT code, 2 runs (128 to 146 atoms): 19 to 21 s each on one H200.", "RPBE stresses of the perfect crystal, for its lattice, in the DFT code (1 atoms): 4 s on 16 vCPUs (AMD EPYC).", "RPBE single point, with a search for lower electronic states, in the DFT code, 2 runs (128 to 147 atoms): 135 to 545 s each on 16 vCPUs (AMD EPYC).", "RPBE single point, with a search for lower electronic states, in the DFT code, 5 runs (128 to 147 atoms): 17 to 42 s each on one H100.", "RPBE single point, with a search for lower electronic states, in the DFT code (146 atoms): 21 s on one H200.", "r²SCAN relaxation (146 atoms): 26 s on one H200.", "r²SCAN relaxation, 4 runs (145 to 147 atoms): 804 to 3,089 s each on 16 vCPUs (AMD EPYC, Intel Xeon).", "r²SCAN relaxation, 12 runs (146 to 147 atoms): 33 to 80 s each on one H100.", "r²SCAN single point, with a search for lower electronic states, in the DFT code, 3 runs (146 to 147 atoms): 56 to 81 s each on one H100.", "PBEsol single point, with a search for lower electronic states, in the DFT code, 4 runs (146 to 147 atoms): 33 to 87 s each on one H100."]}